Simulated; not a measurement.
{"formula": "ZnV2O6", "space_group": "C2/m", "property": "point defect", "of": {"defect": "interstitial O"}, "method": {"name": "HSE06 supercell at one k-point, with the atoms relaxed from where r²SCAN left them after a search in PBEsol, and corrected for its size, with r²SCAN's changes of energy in a larger supercell of 144 atoms", "program": "VASP 6.6.1, with our DFT code for the band gap and the permittivities, and pydefect 0.10.1 for the correction", "known_error": "This sort of defect wasn't checked systematically, but donors' levels deeper than 0.1 eV were 0.3 eV from measured ones on average, and anion vacancies' 0.5 eV; those tests had no larger supercell and no relaxation in the hybrid."}, "notes": ["Charges from +2 to −2 were calculated, in a supercell of 72 atoms whose images lie 9.6 Å apart. There, at one mean-value k-point, away from Γ, VASP relaxed 35 defect structures with PBEsol, and then, with r²SCAN, the best at each charge that the defect held. A relaxation stops, often at its first step in the second functional, once it is predicted to gain under 4 meV more in the first or 8 meV in the second, and that gain is counted. One that runs out of steps may have up to 50 meV left. The size correction (after Kumagai and Oba) uses a static permittivity of 10 to 27 by axis.", "Each charge's spin was chosen in PBEsol, at a k-point that splits degenerate levels, so a higher one may be the true one. Only its likeliest places were calculated, so a lower one may have been missed. Only the nearest neighbours are listed, so longer bonds may be left out.", "In such a compound of V, HSE06's gap may be too wide as well as too narrow, and the levels' depths err with it.", "The remaining notes are on the crystal's structure and ground state.", "A measured crystal that otherwise matches it is reported with a distortion to a lower symmetry, which the calculated one lacks.", "In our tests on thirteen oxides of pentavalent V, the gap in r²SCAN was from 13% narrower than the measured one to 30% wider, and more often wider."], "structure": {"cell": {"a": 9.265, "b": 3.478, "c": 6.632, "beta": 110.34}, "sites": [["Zn", "2a", 0, 0, 0], ["V", "4i", 0.1958, 0, 0.6607], ["O", "4i", 0.0379, 0, 0.7276], ["O", "4i", 0.3059, 0, 0.4325], ["O", "4i", 0.3458, 0, 0.8888]], "relaxed_in": "r²SCAN", "starting_structure": "a calculated one from the Materials Project"}, "values": {"host_band_gap_eV": 3.99, "stable_charges": [2, 0, -2], "further_charges_may_be_stable": true, "transition_levels": [{"charges": "+2/0", "above_valence_band_eV": 1.49, "below_conduction_band_eV": 2.49}, {"charges": "0/-2", "above_valence_band_eV": 2.98, "below_conduction_band_eV": 1.01}]}, "ground_state": {"method": "r²SCAN", "program": "our DFT code", "energy_above_hull_meV_per_atom": 4, "magnetic_order": "none"}, "repeats": [{"of": "the study of a defect in HSE06", "report": ["Our DFT code repeated one HSE06 run for each charge that counts, on the structure that was picked from VASP's runs, with its own PAW files. Counting from the valence-band top, it has (+2/0) at 1.57 eV (1.49 eV); (0/−2) at 3.02 eV (2.98 eV). The defect's emission peaks at 1.38 eV (1.43 eV). The band is 0.63 eV wide (0.66 eV) at 300 K, but that keeps the phonons' energy from VASP's forces. The light is that of the transition that was picked from VASP's levels, and its relaxation is 0.90 eV (0.97 eV). VASP's values are in brackets. The relaxations, the gap, the step from the supercell's k-point to the true valence-band top and the permittivity weren't repeated. Our DFT code's orbitals weren't examined, so VASP's runs decide which states count. The larger supercell wasn't repeated, so our DFT code's energies are the first one's, with the changes that VASP found in the larger.", "The light's figures are only for information in both codes.", "The repeat doesn't remove any doubt that the notes give."], "run_times": {"this_calculation": ["Our DFT code, HSE06 single point, 7 runs (1 k-point): from 49 s (72 atoms) to 1.9 min (73 atoms, spin-polarised, charged cell) on 16 vCPUs (AMD EPYC), summing to 9.5 min.", "pydefect, finite-size charge corrections, 5 runs: 2 s each on 4 vCPUs (AMD EPYC), summing to 10 s.", "Our DFT code, r²SCAN single point with band energies (9 atoms, 240 k-points, bands at 26 k-points): 12 s on 4 vCPUs (AMD EPYC).", "Together these used 2.6 vCPU-hours."]}}], "notes_on_the_results": {"notes": ["VASP then relaxed the perfect cell and six of the defect's structures in HSE06, on the same lattice. The perfect cell's atoms moved by up to 0.04 Å, which gained 0.35 eV, and the defect's structures were given the same moves beforehand. The valence-band top is the perfect cell's highest level, moved by r²SCAN's step from its k-point to the true top. The gap of 3.99 eV is HSE06's by our DFT code on r²SCAN's structure, plus the 0.17 eV by which relaxing widened it at the cell's k-point.", "With r²SCAN, VASP also relaxed the states that are stable or nearly so in a larger supercell, of 144 atoms whose images lie 12.6 Å apart, and corrected them likewise. That changed their energies by +0.04 eV at +2, 0.00 eV at +1, 0.00 eV at 0, +0.05 eV at −1 and +0.08 eV at −2. HSE06 wasn't run in that cell, and its energies at those charges are given the same changes.", "As the Fermi level rises through the gap, the defect's charge goes from +2 to 0, then −2. (+2/0) lies 1.49 eV above the valence-band top and 2.49 eV below the conduction-band bottom. It takes more than one electron at once, but there the charge +1 lies 0.09 eV higher, so near that a negative U isn't shown. (0/−2) lies 2.98 eV above the valence-band top and 1.01 eV below the conduction-band bottom. It takes more than one electron at once (negative U), and there the charge −1 lies 0.80 eV higher.", "Counting from the valence-band top, the study from r²SCAN's energies, in HSE06's gap of 3.82 eV on r²SCAN's structure, has (+2/0) at 1.38 eV; (0/−2) at 2.71 eV.", "At a charge of −2, it has 2 V at 1.87 Å, 1 Zn at 1.94 Å and 3 O at 2.19 to 2.28 Å. At a charge of 0, it has 1 O at 1.40 Å, and one O atom has moved 0.7 Å away from it. At a charge of +2, with two unpaired electrons and 89% of the atoms' spin on two O, it has 1 O at 1.20 Å, and one V atom has moved 0.9 Å away from it.", "The defect's own relaxation in HSE06 gained 0.11 eV at +2, 0.04 eV at +1, 0.05 eV at 0, 0.02 eV at −1 and 0.03 eV at −2.", "The following capture's numbers are only for information, and aren't settled, since one of its two states isn't counted as stable. At a charge of +2 the defect can capture an electron from the conduction-band bottom, which frees 2.41 eV. The atoms then rearrange, by 15.6 amu^½ Å in mass-weighted distance, and give 0.97 eV to phonons, so the emission peaks at 1.43 eV. Of that relaxation, 0.08 eV is the correction for the cell's size, mostly for the ions' polarisation beyond it. The motion and its forces are only those within the cell. An atom moves by 1.5 Å or more, so that distance is too long if a like site lies nearer. By the forces that set off that motion, the phonons' mean energy is 69 meV, and so the Huang–Rhys factor is 14. That makes the band 0.61 eV wide at half its height in the cold, and 0.66 eV at 300 K. The two states' parabolas cross 0.53 eV up, which is the classical barrier to capture without light. Any error in HSE06's gap passes into these energies. This capture is at the level (+2/+1), 1.58 eV above the valence-band top and 2.41 eV below the conduction-band bottom. That isn't among the levels above, since the state at a charge of +1 misses being stable by 0.09 eV where it comes nearest. In that state, with one unpaired electron and 84% of the atoms' spin on two O, it has 1 O at 1.29 Å, and one O atom has moved 0.7 Å away from it."]}, "run_times": {"this_property": ["Our DFT code, r²SCAN single point (9 atoms, 108 k-points): 6 s on 4 vCPUs (AMD EPYC).", "Our DFT code, HSE06 single point with band energies (9 atoms, 108 k-points, bands at 6 k-points): 59 s on 16 vCPUs (AMD EPYC).", "Our DFT code, r²SCAN single point with band energies (9 atoms, 240 k-points, bands at 4 k-points): 9 s on 4 vCPUs (AMD EPYC).", "Our DFT code, r²SCAN DFPT Γ-point phonons, permittivity and Born charges with their ground state (9 atoms, 144 k-points, further k-points of its own for the field's response): 16 s on 16 vCPUs (AMD EPYC).", "pydefect, finite-size charge corrections, 49 runs: 2 to 4 s each on 4 vCPUs, summing to 1.9 min.", "Its runs, timed or not, include those on the perfect crystal, and the semilocal search for the defect's structures."]}}